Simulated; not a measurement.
{"formula": "SrTa2O6", "space_group": "Pnma", "property": "shifts of the vibrations at Γ with pressure", "method": {"name": "harmonic modes at Γ, from force constants by perturbation theory in r²SCAN, in cells with 2% less and more volume, with the shape and atoms relaxed", "program": "The DFT code, with our own scripts for the modes and their slopes", "known_error": "In our tests on 14 insulators without moments, half of 62 measured slopes, all under 10 cm⁻¹ per GPa, were met within 0.4, and nine in ten within 1.1."}, "notes": ["A Grüneisen parameter is −d ln ν/d ln V, and a slope is that times the frequency over the bulk modulus, both at zero pressure and 0 K.", "Under 50 cm⁻¹ neither a Grüneisen parameter nor a slope counts as a value, since a small error in the forces can change them much.", "In our tests, two codes' Grüneisen parameters differed by up to 0.15 for lines above 170 cm⁻¹, and mostly by up to 0.4 for those from 90 to 150, and none under 90 was compared. For a line near 90 cm⁻¹ that pressure softens fast, they were −5.9 and −4.4.", "Polar modes are taken at their transverse frequencies.", "The values leave out spin–orbit coupling.", "The remaining notes are on the crystal's structure and ground state.", "In a wide-gap oxide of Ti, V, Nb, Ta, Mo or W, the gap in r²SCAN is typically 0 to 15% below the measured edge of absorption, by our tests."], "structure": {"cell": {"a": 11.044, "b": 7.638, "c": 5.625}, "sites": [["Sr", "4c", 0.0394, 0.25, 0.0378], ["Ta", "8d", 0.1426, 0.5043, 0.5354], ["O", "4c", 0.1461, 0.25, 0.4695], ["O", "4c", 0.3702, 0.25, 0.1384], ["O", "8d", 0.0242, 0.5337, 0.2819], ["O", "8d", 0.2134, 0.0489, 0.859]], "relaxed_in": "r²SCAN", "starting_structure": "a measured one from the Crystallography Open Database"}, "values": {"highest_mode_slope_cm-1_per_GPa": 3.8, "highest_mode_gruneisen_parameter": 0.57, "least_gruneisen_parameter_of_modes_from_50_cm-1": -0.22, "modes": [{"frequency_cm-1": 44, "symmetry": "Au", "allowed_in": "neither Raman nor infrared", "gruneisen_parameter": null, "slope_cm-1_per_GPa": null, "kinetic_energy_and_motion": "Ta 92%"}, {"frequency_cm-1": 45, "symmetry": "B1g", "allowed_in": "Raman", "gruneisen_parameter": null, "slope_cm-1_per_GPa": null, "kinetic_energy_and_motion": "Ta 100%"}, {"frequency_cm-1": 51, "symmetry": "B3g", "allowed_in": "Raman", "gruneisen_parameter": 5.5, "slope_cm-1_per_GPa": 2.1, "kinetic_energy_and_motion": "Ta 99%"}, {"frequency_cm-1": 67, "symmetry": "B2u", "allowed_in": "infrared", "gruneisen_parameter": 1.4, "slope_cm-1_per_GPa": 0.7, "kinetic_energy_and_motion": "Ta 92%"}, {"frequency_cm-1": 81, "symmetry": "Ag", "allowed_in": "Raman", "gruneisen_parameter": 1.7, "slope_cm-1_per_GPa": 1.0, "kinetic_energy_and_motion": "Ta 75%, Sr 15%"}, {"frequency_cm-1": 92, "symmetry": "B1g", "allowed_in": "Raman", "gruneisen_parameter": 0.9, "slope_cm-1_per_GPa": 0.6, "kinetic_energy_and_motion": "Ta 97%"}, {"frequency_cm-1": 93, "symmetry": "B2g", "allowed_in": "Raman", "gruneisen_parameter": 3.0, "slope_cm-1_per_GPa": 2.1, "kinetic_energy_and_motion": "Sr 90%"}, {"frequency_cm-1": 96, "symmetry": "Ag", "allowed_in": "Raman", "gruneisen_parameter": 3.2, "slope_cm-1_per_GPa": 2.3, "kinetic_energy_and_motion": "Sr 75%, Ta 18%"}, {"frequency_cm-1": 100, "symmetry": "B3u", "allowed_in": "infrared", "gruneisen_parameter": 1.8, "slope_cm-1_per_GPa": 1.3, "kinetic_energy_and_motion": "Ta 47%, Sr 41%"}, {"frequency_cm-1": 105, "symmetry": "B1u", "allowed_in": "infrared", "gruneisen_parameter": 3.6, "slope_cm-1_per_GPa": 2.8, "kinetic_energy_and_motion": "Sr 95%"}, {"frequency_cm-1": 105, "symmetry": "Au", "allowed_in": "neither Raman nor infrared", "gruneisen_parameter": 0.8, "slope_cm-1_per_GPa": 0.7, "kinetic_energy_and_motion": "Ta 85%, O 15%"}, {"frequency_cm-1": 106, "symmetry": "B2u", "allowed_in": "infrared", "gruneisen_parameter": 4.5, "slope_cm-1_per_GPa": 3.5, "kinetic_energy_and_motion": "Ta 45%, Sr 32%, O 23%"}, {"frequency_cm-1": 119, "symmetry": "B3u", "allowed_in": "infrared", "gruneisen_parameter": 3.8, "slope_cm-1_per_GPa": 3.3, "kinetic_energy_and_motion": "Sr 82%"}, {"frequency_cm-1": 127, "symmetry": "Au", "allowed_in": "neither Raman nor infrared", "gruneisen_parameter": 2.4, "slope_cm-1_per_GPa": 2.2, "kinetic_energy_and_motion": "Sr 84%"}, {"frequency_cm-1": 138, "symmetry": "Ag", "allowed_in": "Raman", "gruneisen_parameter": 3.4, "slope_cm-1_per_GPa": 3.5, "kinetic_energy_and_motion": "Sr 80%, O 15%"}, {"frequency_cm-1": 138, "symmetry": "B1u", "allowed_in": "infrared", "gruneisen_parameter": 1.4, "slope_cm-1_per_GPa": 1.4, "kinetic_energy_and_motion": "Ta 74%, O 25%"}, {"frequency_cm-1": 139, "symmetry": "B2g", "allowed_in": "Raman", "gruneisen_parameter": 3.1, "slope_cm-1_per_GPa": 3.2, "kinetic_energy_and_motion": "Sr 88%"}, {"frequency_cm-1": 139, "symmetry": "B3g", "allowed_in": "Raman", "gruneisen_parameter": 0.9, "slope_cm-1_per_GPa": 1.0, "kinetic_energy_and_motion": "Sr 47%, Ta 47%"}, {"frequency_cm-1": 159, "symmetry": "B2u", "allowed_in": "infrared", "gruneisen_parameter": 2.9, "slope_cm-1_per_GPa": 3.3, "kinetic_energy_and_motion": "Ta 43%, Sr 37%, O 20%"}, {"frequency_cm-1": 162, "symmetry": "B1u", "allowed_in": "infrared", "gruneisen_parameter": 3.5, "slope_cm-1_per_GPa": 4.1, "kinetic_energy_and_motion": "Sr 77%, O 16%"}, {"frequency_cm-1": 164, "symmetry": "B2g", "allowed_in": "Raman", "gruneisen_parameter": 1.1, "slope_cm-1_per_GPa": 1.4, "kinetic_energy_and_motion": "Ta 77%, O 20%"}, {"frequency_cm-1": 165, "symmetry": "Ag", "allowed_in": "Raman", "gruneisen_parameter": 1.6, "slope_cm-1_per_GPa": 1.9, "kinetic_energy_and_motion": "O 45%, Ta 39%, Sr 16%"}, {"frequency_cm-1": 165, "symmetry": "Au", "allowed_in": "neither Raman nor infrared", "gruneisen_parameter": 0.6, "slope_cm-1_per_GPa": 0.8, "kinetic_energy_and_motion": "Ta 86%"}, {"frequency_cm-1": 169, "symmetry": "B1g", "allowed_in": "Raman", "gruneisen_parameter": 1.9, "slope_cm-1_per_GPa": 2.3, "kinetic_energy_and_motion": "Sr 60%, Ta 20%, O 19%"}, {"frequency_cm-1": 169, "symmetry": "B3g", "allowed_in": "Raman", "gruneisen_parameter": 1.3, "slope_cm-1_per_GPa": 1.6, "kinetic_energy_and_motion": "Ta 71%, O 17%"}, {"frequency_cm-1": 173, "symmetry": "B3u", "allowed_in": "infrared", "gruneisen_parameter": 3.43, "slope_cm-1_per_GPa": 4.3, "kinetic_energy_and_motion": "Sr 50%, O 30%, Ta 19%"}, {"frequency_cm-1": 176, "symmetry": "B2g", "allowed_in": "Raman", "gruneisen_parameter": 0.7, "slope_cm-1_per_GPa": 0.9, "kinetic_energy_and_motion": "Ta 72%, O 27%"}, {"frequency_cm-1": 191, "symmetry": "B3u", "allowed_in": "infrared", "gruneisen_parameter": 0.77, "slope_cm-1_per_GPa": 1.1, "kinetic_energy_and_motion": "O 86%"}, {"frequency_cm-1": 193, "symmetry": "B2g", "allowed_in": "Raman", "gruneisen_parameter": 1.45, "slope_cm-1_per_GPa": 2.0, "kinetic_energy_and_motion": "O 46%, Ta 41%"}, {"frequency_cm-1": 193, "symmetry": "B2u", "allowed_in": "infrared", "gruneisen_parameter": 1.34, "slope_cm-1_per_GPa": 1.9, "kinetic_energy_and_motion": "O 72%, Ta 15%"}, {"frequency_cm-1": 197, "symmetry": "B1u", "allowed_in": "infrared", "gruneisen_parameter": 0.09, "slope_cm-1_per_GPa": 0.1, "kinetic_energy_and_motion": "Ta 55%, O 43%"}, {"frequency_cm-1": 197, "symmetry": "Ag", "allowed_in": "Raman", "gruneisen_parameter": 1.5, "slope_cm-1_per_GPa": 2.2, "kinetic_energy_and_motion": "Ta 51%, O 39%"}, {"frequency_cm-1": 201, "symmetry": "B3u", "allowed_in": "infrared", "gruneisen_parameter": 0.63, "slope_cm-1_per_GPa": 0.9, "kinetic_energy_and_motion": "Ta 52%, O 46%"}, {"frequency_cm-1": 201, "symmetry": "B1g", "allowed_in": "Raman", "gruneisen_parameter": 1.32, "slope_cm-1_per_GPa": 1.9, "kinetic_energy_and_motion": "Sr 39%, O 31%, Ta 30%"}, {"frequency_cm-1": 204, "symmetry": "B3g", "allowed_in": "Raman", "gruneisen_parameter": 1.3, "slope_cm-1_per_GPa": 1.9, "kinetic_energy_and_motion": "Ta 44%, Sr 31%, O 25%"}, {"frequency_cm-1": 217, "symmetry": "Ag", "allowed_in": "Raman", "gruneisen_parameter": 1.24, "slope_cm-1_per_GPa": 2.0, "kinetic_energy_and_motion": "O 70%, Ta 28%"}, {"frequency_cm-1": 224, "symmetry": "B3u", "allowed_in": "infrared", "gruneisen_parameter": 0.43, "slope_cm-1_per_GPa": 0.7, "kinetic_energy_and_motion": "O 67%, Ta 30%"}, {"frequency_cm-1": 230, "symmetry": "B1u", "allowed_in": "infrared", "gruneisen_parameter": 0.8, "slope_cm-1_per_GPa": 1.3, "kinetic_energy_and_motion": "O 89%"}, {"frequency_cm-1": 248, "symmetry": "B3g", "allowed_in": "Raman", "gruneisen_parameter": 0.59, "slope_cm-1_per_GPa": 1.1, "kinetic_energy_and_motion": "O 67%, Ta 24%"}, {"frequency_cm-1": 256, "symmetry": "B1g", "allowed_in": "Raman", "gruneisen_parameter": -0.22, "slope_cm-1_per_GPa": -0.4, "kinetic_energy_and_motion": "O 70%, Ta 30%"}, {"frequency_cm-1": 258, "symmetry": "Au", "allowed_in": "neither Raman nor infrared", "gruneisen_parameter": 0.29, "slope_cm-1_per_GPa": 0.5, "kinetic_energy_and_motion": "O 92%"}, {"frequency_cm-1": 258, "symmetry": "B2g", "allowed_in": "Raman", "gruneisen_parameter": 0.87, "slope_cm-1_per_GPa": 1.6, "kinetic_energy_and_motion": "O 74%, Ta 24%"}, {"frequency_cm-1": 269, "symmetry": "B2g", "allowed_in": "Raman", "gruneisen_parameter": 0.52, "slope_cm-1_per_GPa": 1.0, "kinetic_energy_and_motion": "O 93%"}, {"frequency_cm-1": 276, "symmetry": "B1u", "allowed_in": "infrared", "gruneisen_parameter": 0.47, "slope_cm-1_per_GPa": 0.9, "kinetic_energy_and_motion": "O 79%, Ta 21%"}, {"frequency_cm-1": 280, "symmetry": "Ag", "allowed_in": "Raman", "gruneisen_parameter": 1.13, "slope_cm-1_per_GPa": 2.3, "kinetic_energy_and_motion": "O 95%"}, {"frequency_cm-1": 300, "symmetry": "Au", "allowed_in": "neither Raman nor infrared", "gruneisen_parameter": 1.17, "slope_cm-1_per_GPa": 2.6, "kinetic_energy_and_motion": "O 95%"}, {"frequency_cm-1": 309, "symmetry": "Ag", "allowed_in": "Raman", "gruneisen_parameter": 0.11, "slope_cm-1_per_GPa": 0.2, "kinetic_energy_and_motion": "O 93%"}, {"frequency_cm-1": 313, "symmetry": "B2g", "allowed_in": "Raman", "gruneisen_parameter": 0.88, "slope_cm-1_per_GPa": 2.0, "kinetic_energy_and_motion": "O 86%"}, {"frequency_cm-1": 314, "symmetry": "Ag", "allowed_in": "Raman", "gruneisen_parameter": 1.7, "slope_cm-1_per_GPa": 3.9, "kinetic_energy_and_motion": "O 61%, Ta 39%"}, {"frequency_cm-1": 319, "symmetry": "B1u", "allowed_in": "infrared", "gruneisen_parameter": 1.32, "slope_cm-1_per_GPa": 3.1, "kinetic_energy_and_motion": "O 89%"}, {"frequency_cm-1": 321, "symmetry": "B3u", "allowed_in": "infrared", "gruneisen_parameter": 0.87, "slope_cm-1_per_GPa": 2.0, "kinetic_energy_and_motion": "O 98%"}, {"frequency_cm-1": 324, "symmetry": "B2u", "allowed_in": "infrared", "gruneisen_parameter": 0.94, "slope_cm-1_per_GPa": 2.2, "kinetic_energy_and_motion": "O 85%"}, {"frequency_cm-1": 331, "symmetry": "B3g", "allowed_in": "Raman", "gruneisen_parameter": 0.53, "slope_cm-1_per_GPa": 1.3, "kinetic_energy_and_motion": "O 100%"}, {"frequency_cm-1": 334, "symmetry": "B1g", "allowed_in": "Raman", "gruneisen_parameter": 1.07, "slope_cm-1_per_GPa": 2.6, "kinetic_energy_and_motion": "O 93%"}, {"frequency_cm-1": 338, "symmetry": "B3u", "allowed_in": "infrared", "gruneisen_parameter": 1.15, "slope_cm-1_per_GPa": 2.8, "kinetic_energy_and_motion": "O 86%"}, {"frequency_cm-1": 338, "symmetry": "B1u", "allowed_in": "infrared", "gruneisen_parameter": 0.44, "slope_cm-1_per_GPa": 1.1, "kinetic_energy_and_motion": "O 85%"}, {"frequency_cm-1": 351, "symmetry": "B2g", "allowed_in": "Raman", "gruneisen_parameter": 1.17, "slope_cm-1_per_GPa": 3.0, "kinetic_energy_and_motion": "O 74%, Ta 26%"}, {"frequency_cm-1": 353, "symmetry": "Ag", "allowed_in": "Raman", "gruneisen_parameter": 0.13, "slope_cm-1_per_GPa": 0.3, "kinetic_energy_and_motion": "O 83%, Ta 17%"}, {"frequency_cm-1": 360, "symmetry": "B1g", "allowed_in": "Raman", "gruneisen_parameter": 1.61, "slope_cm-1_per_GPa": 4.2, "kinetic_energy_and_motion": "O 89%"}, {"frequency_cm-1": 362, "symmetry": "Au", "allowed_in": "neither Raman nor infrared", "gruneisen_parameter": 2.17, "slope_cm-1_per_GPa": 5.8, "kinetic_energy_and_motion": "O 93%"}, {"frequency_cm-1": 364, "symmetry": "B1u", "allowed_in": "infrared", "gruneisen_parameter": 1.64, "slope_cm-1_per_GPa": 4.4, "kinetic_energy_and_motion": "O 80%, Ta 19%"}, {"frequency_cm-1": 367, "symmetry": "B2u", "allowed_in": "infrared", "gruneisen_parameter": 0.95, "slope_cm-1_per_GPa": 2.5, "kinetic_energy_and_motion": "O 86%; stretches Ta–O"}, {"frequency_cm-1": 378, "symmetry": "Ag", "allowed_in": "Raman", "gruneisen_parameter": 1.82, "slope_cm-1_per_GPa": 5.0, "kinetic_energy_and_motion": "O 89%"}, {"frequency_cm-1": 381, "symmetry": "B2g", "allowed_in": "Raman", "gruneisen_parameter": 0.24, "slope_cm-1_per_GPa": 0.7, "kinetic_energy_and_motion": "O 94%"}, {"frequency_cm-1": 383, "symmetry": "B3g", "allowed_in": "Raman", "gruneisen_parameter": 1.63, "slope_cm-1_per_GPa": 4.5, "kinetic_energy_and_motion": "O 91%"}, {"frequency_cm-1": 394, "symmetry": "Au", "allowed_in": "neither Raman nor infrared", "gruneisen_parameter": 1.32, "slope_cm-1_per_GPa": 3.8, "kinetic_energy_and_motion": "O 94%; stretches Ta–O"}, {"frequency_cm-1": 408, "symmetry": "B3u", "allowed_in": "infrared", "gruneisen_parameter": 0.95, "slope_cm-1_per_GPa": 2.8, "kinetic_energy_and_motion": "O 82%, Ta 17%"}, {"frequency_cm-1": 419, "symmetry": "B2u", "allowed_in": "infrared", "gruneisen_parameter": 1.43, "slope_cm-1_per_GPa": 4.4, "kinetic_energy_and_motion": "O 97%"}, {"frequency_cm-1": 419, "symmetry": "B1u", "allowed_in": "infrared", "gruneisen_parameter": 0.93, "slope_cm-1_per_GPa": 2.9, "kinetic_energy_and_motion": "O 91%; stretches Ta–O"}, {"frequency_cm-1": 422, "symmetry": "B3u", "allowed_in": "infrared", "gruneisen_parameter": 0.61, "slope_cm-1_per_GPa": 1.9, "kinetic_energy_and_motion": "O 94%"}, {"frequency_cm-1": 431, "symmetry": "B2g", "allowed_in": "Raman", "gruneisen_parameter": 0.7, "slope_cm-1_per_GPa": 2.2, "kinetic_energy_and_motion": "O 94%"}, {"frequency_cm-1": 443, "symmetry": "B1u", "allowed_in": "infrared", "gruneisen_parameter": 1.14, "slope_cm-1_per_GPa": 3.7, "kinetic_energy_and_motion": "O 96%"}, {"frequency_cm-1": 453, "symmetry": "B2g", "allowed_in": "Raman", "gruneisen_parameter": 1.23, "slope_cm-1_per_GPa": 4.1, "kinetic_energy_and_motion": "O 93%"}, {"frequency_cm-1": 457, "symmetry": "B1g", "allowed_in": "Raman", "gruneisen_parameter": 1.1, "slope_cm-1_per_GPa": 3.7, "kinetic_energy_and_motion": "O 100%; stretches Ta–O"}, {"frequency_cm-1": 457, "symmetry": "Ag", "allowed_in": "Raman", "gruneisen_parameter": 0.82, "slope_cm-1_per_GPa": 2.7, "kinetic_energy_and_motion": "O 99%"}, {"frequency_cm-1": 460, "symmetry": "B3u", "allowed_in": "infrared", "gruneisen_parameter": 0.91, "slope_cm-1_per_GPa": 3.1, "kinetic_energy_and_motion": "O 96%"}, {"frequency_cm-1": 465, "symmetry": "B3g", "allowed_in": "Raman", "gruneisen_parameter": 0.83, "slope_cm-1_per_GPa": 2.8, "kinetic_energy_and_motion": "O 99%; stretches Ta–O"}, {"frequency_cm-1": 467, "symmetry": "B3u", "allowed_in": "infrared", "gruneisen_parameter": 0.98, "slope_cm-1_per_GPa": 3.3, "kinetic_energy_and_motion": "O 85%, Ta 15%"}, {"frequency_cm-1": 478, "symmetry": "B1u", "allowed_in": "infrared", "gruneisen_parameter": 0.75, "slope_cm-1_per_GPa": 2.6, "kinetic_energy_and_motion": "O 94%"}, {"frequency_cm-1": 489, "symmetry": "B2g", "allowed_in": "Raman", "gruneisen_parameter": 0.8, "slope_cm-1_per_GPa": 2.9, "kinetic_energy_and_motion": "O 99%; stretches Ta–O"}, {"frequency_cm-1": 492, "symmetry": "Ag", "allowed_in": "Raman", "gruneisen_parameter": 0.78, "slope_cm-1_per_GPa": 2.8, "kinetic_energy_and_motion": "O 99%; stretches Ta–O"}, {"frequency_cm-1": 506, "symmetry": "B2u", "allowed_in": "infrared", "gruneisen_parameter": 1.34, "slope_cm-1_per_GPa": 4.9, "kinetic_energy_and_motion": "O 96%; stretches Ta–O"}, {"frequency_cm-1": 507, "symmetry": "B1g", "allowed_in": "Raman", "gruneisen_parameter": 1.48, "slope_cm-1_per_GPa": 5.5, "kinetic_energy_and_motion": "O 100%; stretches Ta–O"}, {"frequency_cm-1": 527, "symmetry": "B3u", "allowed_in": "infrared", "gruneisen_parameter": 1.21, "slope_cm-1_per_GPa": 4.7, "kinetic_energy_and_motion": "O 95%; stretches Ta–O"}, {"frequency_cm-1": 530, "symmetry": "B3g", "allowed_in": "Raman", "gruneisen_parameter": 1.33, "slope_cm-1_per_GPa": 5.2, "kinetic_energy_and_motion": "O 100%; stretches Ta–O"}, {"frequency_cm-1": 531, "symmetry": "Au", "allowed_in": "neither Raman nor infrared", "gruneisen_parameter": 1.2, "slope_cm-1_per_GPa": 4.7, "kinetic_energy_and_motion": "O 99%; stretches Ta–O"}, {"frequency_cm-1": 553, "symmetry": "B2u", "allowed_in": "infrared", "gruneisen_parameter": 1.12, "slope_cm-1_per_GPa": 4.5, "kinetic_energy_and_motion": "O 100%; stretches Ta–O"}, {"frequency_cm-1": 554, "symmetry": "Au", "allowed_in": "neither Raman nor infrared", "gruneisen_parameter": 1.27, "slope_cm-1_per_GPa": 5.2, "kinetic_energy_and_motion": "O 97%; stretches Ta–O"}, {"frequency_cm-1": 617, "symmetry": "B3g", "allowed_in": "Raman", "gruneisen_parameter": 1.17, "slope_cm-1_per_GPa": 5.3, "kinetic_energy_and_motion": "O 99%; stretches Ta–O"}, {"frequency_cm-1": 629, "symmetry": "B2u", "allowed_in": "infrared", "gruneisen_parameter": 1.28, "slope_cm-1_per_GPa": 5.9, "kinetic_energy_and_motion": "O 98%; stretches Ta–O"}, {"frequency_cm-1": 631, "symmetry": "B1g", "allowed_in": "Raman", "gruneisen_parameter": 0.96, "slope_cm-1_per_GPa": 4.4, "kinetic_energy_and_motion": "O 97%; stretches Ta–O"}, {"frequency_cm-1": 640, "symmetry": "B3g", "allowed_in": "Raman", "gruneisen_parameter": 1.03, "slope_cm-1_per_GPa": 4.8, "kinetic_energy_and_motion": "O 97%; stretches Ta–O"}, {"frequency_cm-1": 640, "symmetry": "Au", "allowed_in": "neither Raman nor infrared", "gruneisen_parameter": 1.13, "slope_cm-1_per_GPa": 5.3, "kinetic_energy_and_motion": "O 98%; stretches Ta–O"}, {"frequency_cm-1": 642, "symmetry": "B1u", "allowed_in": "infrared", "gruneisen_parameter": 1.01, "slope_cm-1_per_GPa": 4.7, "kinetic_energy_and_motion": "O 98%; stretches Ta–O"}, {"frequency_cm-1": 644, "symmetry": "B1g", "allowed_in": "Raman", "gruneisen_parameter": 1.06, "slope_cm-1_per_GPa": 5.0, "kinetic_energy_and_motion": "O 98%; stretches Ta–O"}, {"frequency_cm-1": 654, "symmetry": "Ag", "allowed_in": "Raman", "gruneisen_parameter": 0.95, "slope_cm-1_per_GPa": 4.5, "kinetic_energy_and_motion": "O 96%; stretches Ta–O"}, {"frequency_cm-1": 677, "symmetry": "Ag", "allowed_in": "Raman", "gruneisen_parameter": 0.91, "slope_cm-1_per_GPa": 4.5, "kinetic_energy_and_motion": "O 99%; stretches Ta–O"}, {"frequency_cm-1": 678, "symmetry": "B2g", "allowed_in": "Raman", "gruneisen_parameter": 0.87, "slope_cm-1_per_GPa": 4.3, "kinetic_energy_and_motion": "O 97%; stretches Ta–O"}, {"frequency_cm-1": 728, "symmetry": "B1u", "allowed_in": "infrared", "gruneisen_parameter": 0.77, "slope_cm-1_per_GPa": 4.1, "kinetic_energy_and_motion": "O 94%; stretches Ta–O"}, {"frequency_cm-1": 842, "symmetry": "B3u", "allowed_in": "infrared", "gruneisen_parameter": 0.62, "slope_cm-1_per_GPa": 3.8, "kinetic_energy_and_motion": "O 99%; stretches Ta–O"}, {"frequency_cm-1": 860, "symmetry": "Au", "allowed_in": "neither Raman nor infrared", "gruneisen_parameter": 0.67, "slope_cm-1_per_GPa": 4.2, "kinetic_energy_and_motion": "O 99%; stretches Ta–O"}, {"frequency_cm-1": 874, "symmetry": "B2g", "allowed_in": "Raman", "gruneisen_parameter": 0.55, "slope_cm-1_per_GPa": 3.5, "kinetic_energy_and_motion": "O 96%; stretches Ta–O"}, {"frequency_cm-1": 876, "symmetry": "B1g", "allowed_in": "Raman", "gruneisen_parameter": 0.67, "slope_cm-1_per_GPa": 4.3, "kinetic_energy_and_motion": "O 100%; stretches Ta–O"}, {"frequency_cm-1": 899, "symmetry": "B2u", "allowed_in": "infrared", "gruneisen_parameter": 0.6, "slope_cm-1_per_GPa": 3.9, "kinetic_energy_and_motion": "O 100%; stretches Ta–O"}, {"frequency_cm-1": 910, "symmetry": "B3g", "allowed_in": "Raman", "gruneisen_parameter": 0.57, "slope_cm-1_per_GPa": 3.8, "kinetic_energy_and_motion": "O 99%; stretches Ta–O"}], "bulk_modulus_GPa": 137, "percent_change_of_axes_for_1_percent_of_volume": {"a": 0.34, "b": 0.28, "c": 0.38}}, "ground_state": {"method": "r²SCAN", "program": "dft", "energy_above_hull_meV_per_atom": 0, "magnetic_order": "none"}, "notes_on_the_results": {"notes": ["A separate calculation of its harmonic spectrum, by frozen waves, found no imaginary mode at its own wavevectors."]}, "run_times": {"this_property": ["r²SCAN relaxation in a fixed cell, 6 runs (36 atoms, 90 k-points): from 26 s (2 steps) to 45 s (5 steps) on 16 vCPUs (AMD EPYC), summing to 3.4 min.", "r²SCAN DFPT Γ-point phonons with their ground state, 3 runs (36 atoms, 24 k-points): 82 s to 2.1 min each on 16 vCPUs (AMD EPYC), summing to 5.5 min.", "Together these used 2.4 vCPU-hours."]}}